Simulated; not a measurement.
{"capacitor": "A film of tetragonal (P4mm) BaTiO₃ (001), 17 cation planes thick, ending in BaO, at −1% strain, between Pt(001) electrodes", "model": "It's a periodic stack at 0 K, which starts as one domain with abrupt, coherent interfaces, though the search may move their outermost anions. One slab of the electrode joins the film's top to the next image's bottom, which shorts the capacitor. The cell's area is 15.4 Å², each plane has 1 of the film's cations, and the electrodes are strained onto it. The strain is biaxial, and counted from the stress-free polar bulk. Below, the bulk is a crystal that is held at the film's lattice in the plane, and relaxed across it. All but three planes at each face of the film move sideways as one, so in its middle the octahedra can't tilt, nor the film polarise in its plane. Each electrode is centred on the fourfold axis of a simple perovskite's cell, and the stack is held to whatever symmetry it has.", "method": "Plane-wave PAW DFT in VASP 6.6.1 at 520 eV, with 6 irreducible k-points, Gaussian smearing of 0.15 eV and no spin. For each face the learned potential PET-MAD proposed structures, from the registries that keep a simple perovskite's fourfold axis, at one orientation of the electrode. Where it found several low ones, they were ranked by three DFT steps each, in a film of 9 cation planes whose middle was held as in the bulk. The whole stack's atoms and its third cell vector were then relaxed in r²SCAN+rVV10, with PET-MAD proposing the steps. Every other method is a single point on that structure. A barrier is the distance from the Fermi level to the film's band edge, extrapolated to its outermost cations along the straight line of the electrostatic potential at its middle's atoms, whose slope is the field. In a polar (001) fluorite that line is fitted with a tail from each face, which falls to 31% a plane, so its field is the one that the middle would have without the faces' distortions. r²SCAN+rVV10's edges are those of a crystal that repeats the film's middle, on a Γ-centred mesh and without spin–orbit coupling. Each other method's edges are those, moved by its difference from r²SCAN+rVV10 in the bulk. r²SCAN+rVV10, PBEsol, LDA and RPBE, whose gaps are too small, are each self-consistent in the whole stack, as is TASK, whose gap is wider. The values with HSE06's edges keep r²SCAN+rVV10's potential and Fermi level in the stack. The polarisation is the Berry phase of the crystal that repeats the middle, and the displacement field adds the electrons' response to the film's field, by PBEsol's optical permittivity. A layer's offset is null where it lacks a fifth or more of the bulk's anions. A contact is a pair within 1.2 times the sum of its covalent radii, and isn't a bond where anions lie between two metals.", "known_errors": "These ideal interfaces miss our marks against measured ones, which are rough, oxidised and full of defects. Our 52 barriers with HSE06's edges are a mean of 0.6 eV (28%) off, counting three that we couldn't calculate as wholly wrong, and their changes between electrodes 0.47 eV (94%), with 71% of signs right. In GaN the Fermi level always came out too near the valence band, by up to 1.2 eV. In our own tests, HSE06 in the whole stack differed from its edges alone by a mean of 0.15 eV, and by up to 0.7 (25%). An electrode twice as thick moved two stacks' barriers by up to 0.07 eV (3%), and Quantum ESPRESSO matched VASP's PBEsol barriers to a mean of 0.01 eV (under 1%). The barriers' changes on switching also miss our mark. Eight are a mean of 0.7 eV (130%) from measured ones, which is worse than guessing no change. SrRuO₃'s screening length on BaTiO₃ is 2.1 and 3.4 times two measured ones. An electrode twice as thick moved two stacks' changes by 0.05 eV (14 and 10%). Faces of nearly the same energy can have very different barriers, and the search can miss a lower one. Between HfO₂, Hf₀.₅Zr₀.₅O₂ and ZrO₂ on one electrode, beyond the usual shift between those films, 30% of the barriers differed by over 0.25 eV (14% of their mean), and the worst by 2.5 eV, which can reverse the change on switching. So such a difference may come from the face that was found, and not from the film or electrode.", "numerical_checks": "The relaxation took 7 DFT points, and left a largest force of 0.022 eV/Å. A single point with spin ended with no moment over 0.05 µB. A finer k-mesh moves PBEsol's barriers by up to 0.039 eV (2.1% of its gap), and the voltage across the film from 0.420 to 0.454 V (by 8%).", "the_film's_bulk": {"lattice": "held at the film's in the plane", "atoms_in_its_cell": 5, "that_cell's_r²SCAN+rVV10_edges_A": [3.926, 3.926, 4.118], "angles_deg": [90.0, 90.0, 90.0], "gaps_eV": {"r²SCAN+rVV10": 2.26, "PBEsol": 1.85, "LDA": 1.8, "RPBE": 1.93, "TASK": 2.65, "HSE06": 3.37}, "the_polar_phase's_r²SCAN+rVV10_polarisation_across_the_film_uC_per_cm2": 39.5, "its_PBEsol_optical_permittivity": 5.45}, "the_electrodes": {"crystal": "fcc Pt", "face": "Pt(001)", "r²SCAN+rVV10_bulk_a_b_c_A": [3.935, 3.935, 3.935], "principal_strains_to_fit_the_film_percent": [-0.2, -0.2], "atomic_planes": 5, "atoms_in_its_first_plane": {"Pt": 2}}, "on_switching": {"about": "The downward state is the upward one inverted. Each electrode keeps one registry in both polarities, but its bonding can change. The effective screening length is ε₀ times the barrier's change over the displacement field's, and is negative where that bonding outweighs the imperfect screening.", "either_electrode": {"electron_barrier_with_the_polarisation_pointing_away_less_towards_it_eV": {"r²SCAN+rVV10": -0.46, "PBEsol": -0.42, "LDA": -0.38, "RPBE": -0.41, "TASK": -0.5, "the_methods_agree_in_sign": "yes", "PBEsol_on_a_finer_k-mesh": -0.45}, "r²SCAN+rVV10_effective_screening_length_A": -0.047}}, "polarised_upwards": {"outcome": "It stays polar, with 109% of the bulk's polarisation across its middle.", "between_the_outermost_cation_planes_A": 33.08, "barriers_at_the_bottom_and_top_eV": {"HSE06's edges on r²SCAN+rVV10's line-up": {"for_electrons": [0.9, 1.36], "for_holes": [2.48, 2.02]}, "r²SCAN+rVV10": {"for_electrons": [0.5, 0.96], "for_holes": [1.76, 1.3]}, "PBEsol": {"for_electrons": [0.37, 0.79], "for_holes": [1.49, 1.07]}, "LDA": {"for_electrons": [0.32, 0.69], "for_holes": [1.49, 1.11]}, "RPBE": {"for_electrons": [0.4, 0.81], "for_holes": [1.54, 1.13]}, "TASK": {"for_electrons": [0.65, 1.16], "for_holes": [2.01, 1.51]}, "PBEsol_on_a_finer_k-mesh": {"for_electrons": [0.37, 0.82], "for_holes": [1.48, 1.03]}}, "upward_field_in_the_film_MV_per_cm": {"r²SCAN+rVV10": 1.4, "PBEsol": 1.3, "LDA": 1.1, "RPBE": 1.2, "TASK": 1.5}, "r²SCAN+rVV10_in_the_middle": {"upward_polarisation_of_its_structure_at_no_field_uC_per_cm2": 43.0, "upward_displacement_field_uC_per_cm2": 43.7, "strain_across_the_film_percent": 0.5}, "r²SCAN+rVV10_cation_planes_from_the_bottom": {"height_A": [0.0, 2.09, 4.09, 6.23, 8.22, 10.36, 12.36, 14.5, 16.49, 18.64, 20.63, 22.77, 24.77, 26.91, 28.91, 31.06, 33.08], "cations'_offset_above_their_layer's_anions_A": [0.4, 0.17, 0.18, 0.18, 0.18, 0.18, 0.18, 0.18, 0.18, 0.18, 0.18, 0.18, 0.18, 0.18, 0.19, 0.17, 0.23], "that_offset_in_the_bulk_A": [0.16, 0.17, 0.16, 0.17, 0.16, 0.17, 0.16, 0.17, 0.16, 0.17, 0.16, 0.17, 0.16, 0.17, 0.16, 0.17, 0.16], "states_at_the_Fermi_level_per_eV_and_cation": [0.014, 0.02, 0.00026, 0.0014, 1e-05, 9.3e-05, 6.9e-07, 6.5e-06, 4.9e-08, 2.1e-06, 3.7e-08, 2.1e-05, 1.3e-06, 0.00035, 0.00012, 0.0061, 0.019], "cations'_mean_Bader_charge_e": [1.51, 2.26, 1.56, 2.28, 1.56, 2.28, 1.56, 2.28, 1.56, 2.28, 1.56, 2.28, 1.56, 2.28, 1.56, 2.26, 1.54]}, "r²SCAN+rVV10_interfaces": {"bottom": {"outermost_cations_to_the_electrode's_first_plane_A": 2.7, "that_plane's_buckling_A": 0.44, "outermost_non-metals'_heights_beyond_those_cations_A": {"O": [0.4]}, "contacts_from_the_film_to_the_electrode": [{"pair": "O–Pt", "per_nm2": 6.5, "shortest_and_mean_A": [2.08, 2.08]}, {"pair": "Ba–Pt", "per_nm2": 32.4, "shortest_and_mean_A": [2.92, 3.56]}], "Bader_charge_of_the_electrode's_nearer_half_e_per_nm2": 0.05, "outermost_non-metals'_mean_Bader_charges_e": {"O": -1.17}, "search": "PET-MAD relaxed 4 structures, and DFT tried 2. In J/m² over the chosen one, as the mean of both polarities, they had 0.00, 0.42 in r²SCAN+rVV10, roughly, and 0.00, 0.18 on PET-MAD."}, "top": {"outermost_cations_to_the_electrode's_first_plane_A": 3.13, "that_plane's_buckling_A": 0.02, "outermost_non-metals'_heights_beyond_those_cations_A": {"O": [-0.23]}, "contacts_from_the_film_to_the_electrode": [{"pair": "Ba–Pt", "per_nm2": 32.4, "shortest_and_mean_A": [3.15, 3.97]}], "Bader_charge_of_the_electrode's_nearer_half_e_per_nm2": -1.97, "outermost_non-metals'_mean_Bader_charges_e": {"O": -1.23}, "search": "PET-MAD relaxed 4 structures, and DFT tried 2. In J/m² over the chosen one, as the mean of both polarities, they had 0.00, 0.42 in r²SCAN+rVV10, roughly, and 0.00, 0.18 on PET-MAD."}}, "r²SCAN+rVV10_structure": {"formula": "Ba9O25Ti8Pt10", "cell_A": [[3.926, 0.0, 0.0], [0.0, 3.926, 0.0], [0.0, 0.0, 46.826]], "atoms_x_y_z_A": "Pt 1.96 0.00 -4.72; Pt 0.00 1.96 -4.72; Pt 0.00 0.00 -2.92; Pt 1.96 1.96 -2.47; O 1.96 1.96 -0.40; Ba 0.00 0.00 0.00; O 1.96 0.00 1.92; O 0.00 1.96 1.92; Ti 1.96 1.96 2.09; O 1.96 1.96 3.90; Ba 0.00 0.00 4.09; O 1.96 0.00 6.05; O 0.00 1.96 6.05; Ti 1.96 1.96 6.23; O 1.96 1.96 8.05; Ba 0.00 0.00 8.22; O 1.96 0.00 10.18; O 0.00 1.96 10.18; Ti 1.96 1.96 10.36; O 1.96 1.96 12.18; Ba 0.00 0.00 12.36; O 1.96 0.00 14.31; O 0.00 1.96 14.31; Ti 1.96 1.96 14.50; O 1.96 1.96 16.31; Ba 0.00 0.00 16.49; O 1.96 0.00 18.45; O 0.00 1.96 18.45; Ti 1.96 1.96 18.64; O 1.96 1.96 20.45; Ba 0.00 0.00 20.63; O 1.96 0.00 22.59; O 0.00 1.96 22.59; Ti 1.96 1.96 22.77; O 1.96 1.96 24.59; Ba 0.00 0.00 24.77; O 1.96 0.00 26.73; O 0.00 1.96 26.73; Ti 1.96 1.96 26.91; O 1.96 1.96 28.72; Ba 0.00 0.00 28.91; O 1.96 0.00 30.89; O 0.00 1.96 30.89; Ti 1.96 1.96 31.06; O 1.96 1.96 32.85; Ba 0.00 0.00 33.08; Pt 1.96 1.96 36.20; Pt 0.00 0.00 36.23; Pt 1.96 0.00 38.16; Pt 0.00 1.96 38.16; Pt 1.96 1.96 40.11; Pt 0.00 0.00 40.15"}}, "run_times": ["r²SCAN+rVV10 relaxation of the film's bulk crystal in VASP, 2 runs (5 atoms): 258 to 494 s each on 32 vCPUs (AMD EPYC).", "r²SCAN+rVV10, PBEsol, LDA, RPBE, TASK band edges of the film's bulk crystal in VASP (5 atoms): 57 s on 32 vCPUs (AMD EPYC).", "HSE06 band edges of the film's bulk crystal in VASP (5 atoms): 1,130 s on 32 vCPUs (AMD EPYC).", "r²SCAN+rVV10 Berry phases and PBEsol optical permittivity of the film's bulk crystal in VASP (5 atoms): 858 s on 32 vCPUs (AMD EPYC).", "r²SCAN+rVV10 relaxation of an electrode's bulk crystal in VASP (4 atoms): 309 s on 16 vCPUs (AMD EPYC).", "search for an interface's structure with the learned potential PET-MAD, 2 runs (27 atoms): 53 to 57 s each on 8 vCPUs (AMD EPYC).", "first relaxation of a capacitor with the learned potential PET-MAD, 3 runs (32 to 52 atoms): 11 to 18 s each on 8 vCPUs (AMD EPYC, Intel Xeon).", "r²SCAN+rVV10 relaxation of a capacitor in VASP, with steps from PET-MAD, 3 runs (32 to 52 atoms): 490 to 1,455 s each on 32 vCPUs (AMD EPYC, Intel Xeon).", "r²SCAN+rVV10 single point of a capacitor in VASP, with Bader charges by critic2 (52 atoms): 420 s on 32 vCPUs (Intel Xeon).", "PBEsol, LDA, RPBE single points of a capacitor in VASP (52 atoms): 297 s on 32 vCPUs (AMD EPYC).", "PBEsol single point of a capacitor in VASP (52 atoms): 312 s on 32 vCPUs (AMD EPYC).", "r²SCAN+rVV10 single point of a capacitor with spin in VASP (52 atoms): 917 s on 32 vCPUs (AMD EPYC).", "TASK single point of a capacitor in VASP (52 atoms): 271 s on 32 vCPUs (Intel Xeon).", "r²SCAN+rVV10 band edges and Berry phase of a crystal that repeats the film's middle in VASP (5 atoms): 99 s on 32 vCPUs (AMD EPYC)."]}